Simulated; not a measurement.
{"material": "amorphous SiO₂/largely crystalline HfO₂ with an oxide layer of 75% Y and 25% W", "family": "dipole layers between amorphous silica and largely crystalline hafnia", "design": {"dopant": "Y", "codopant": "W", "share": 25}, "added_cations_1e14_per_cm2": {"W": 1.81, "Y": 5.44}, "method": "Learned potentials made this structure. NEP89 quenched the two films, and PET-MAD relaxed them, and then, with every mass set to 25 u, melted the middle of the stack at 5000 K, held it at 3200 K for 4.5 ps, cooled it to 1400 K in 9 ps and then to 100 K, and relaxed it. r²SCAN at 500 eV (PAW, Γ point, dipole correction) then relaxed it for up to 12 steps, towards 0.12 eV/Å. Atoms tagged 0 stayed where the potentials put them, and those tagged 2 moved as one body. The undoped stacks' and crystalline oxides' values were calculated beforehand in the DFT code, with the same PAW files. A threshold shift is the vacuum step of a blank, which is the same stack with a layer of HfO₂, less this stack's.", "check_against_measurements": "This method missed its check: for six elements, differences between mean shifts were 0.32 V off, where 0.25 was allowed and predicting no change gives 0.44. That supports a large change's direction, and not its size. The other quantities are unchecked. No measured shift was compared for W. Measured with Y alone, in other stacks: −0.14 V for 0.1 nm of its oxide, and −0.22 V for 0.7 nm (Zheng et al., IEEE Transactions on Electron Devices, 2022).", "limits": "There is no silicon channel, gate metal or fixed charge, and the layer was put at the interface by hand. The potentials have no explicit long-range electrostatics. PET-MAD's energies favour large dipoles more than r²SCAN's do, so it probably exaggerates differences between layers. The slab's free faces can set its gap. The melt's height is fixed by an assumed volume for each oxide, which the added thickness mostly repeats.", "note": "This is one small glass. Its step scatters from glass to glass by 0.6 to 1.2 V, depending on the layer, so only the mean of many is a prediction. A state's shares are as the DFT code divides it among the atoms, and another division would give other shares.", "zero_of_the_shifts": "The blank only adds HfO₂ to HfO₂, which should shift nothing, yet its vacuum step lies 0.26 ± 0.05 V from that of the stack with no layer, for an unknown cause. So the zero of these shifts is unsure by about that much, and those from the blank were mostly more negative than the measured ones.", "threshold_shift_of_all_cells_V": {"mean": -0.401, "standard_error": 0.072, "cells": 128, "mean_from_the_stack_with_no_layer": -0.137}, "r2SCAN": {"vacuum_step_hafnia_less_silica_eV": -0.381, "slab_gap_eV": 2.934, "highest_filled_state_shares": {"O": 0.96, "Si": 0.0, "Hf": 0.04, "Y": 0.0, "W": 0.0}, "lowest_empty_state_shares": {"O": 0.4, "Si": 0.01, "Hf": 0.04, "Y": 0.01, "W": 0.54}, "threshold_shift_V": -0.536, "largest_force_left_eV_per_angstrom": 0.282, "dopants": {"W": {"effective_coordination_number": 4.36, "oxygen_bond_angstrom": 1.813, "share_of_its_oxygens_on_Si": 0.11, "share_of_its_oxygens_on_Hf": 0.44}, "Y": {"effective_coordination_number": 5.03, "oxygen_bond_angstrom": 2.258, "share_of_its_oxygens_on_Si": 0.3, "share_of_its_oxygens_on_Hf": 0.59}}, "Si_O_Si_bridges": 42, "oxygens_on_one_Si": 12, "O_O_bonds": 0}, "structure_from_the_learned_potentials": {"cell_angstrom": [10.5, 10.5, 30.0], "elements": "O O O O O O O O O O Si O O Si O Si O Si Si Si O O Si O Si Si O O O O O O O O O Si Si Si Si O O O O Si Si Si Si O O O O O O Si O Si Si Si O Si Si O O O Si O O O O O O O O O Hf O O Hf O O O O Hf Hf O Hf Hf O O O O O O O Hf Hf Hf O O O Hf O O O O Hf O O O O O Hf Hf O O O O Hf O O O Hf Hf O O Hf Hf O O O Hf O Hf O O Hf Hf O Hf O Hf O O O O Y Y O O Y O O O Y O O W O O O O O Y O W Y O", "tags": "11111101011001100110110011000111111010000000110010101101010001010100000021221212222211112112111112211221111222121222221121212211222221111121221111111111111111111111111", "positions_angstrom": [[6.289, 6.89, 13.003], [3.926, 7.942, 12.399], [9.634, 10.092, 10.992], [1.462, 0.365, 9.816], [9.571, 4.163, 11.137], [1.801, 6.576, 11.294], [4.453, 9.65, 6.904], [10.182, 3.003, 13.888], [8.537, 1.467, 6.455], [9.508, 6.622, 11.178], [3.295, 6.492, 11.897], [7.376, 3.233, 5.142], [0.946, 4.693, 7.144], [3.219, 1.387, 12.616], [5.929, 0.362, 10.872], [6.876, 3.673, 9.066], [5.668, 2.308, 6.667], [6.054, 0.606, 12.477], [1.668, 1.908, 10.292], [7.638, 4.477, 6.183], [7.452, 4.86, 10.029], [7.0, 2.124, 9.501], [7.037, 1.801, 5.928], [3.736, 7.984, 8.963], [0.507, 1.947, 13.052], [10.457, 10.288, 9.612], [4.227, 7.091, 6.556], [0.634, 2.072, 6.736], [2.06, 8.692, 7.037], [7.155, 1.329, 13.376], [3.482, 5.556, 13.188], [4.244, 6.031, 10.662], [6.601, 0.468, 18.053], [0.549, 2.112, 11.447], [2.115, 2.302, 13.502], [10.15, 5.696, 7.168], [5.216, 1.051, 17.364], [1.544, 3.213, 7.473], [5.978, 0.838, 9.314], [6.539, 0.26, 5.55], [0.088, 8.867, 8.87], [5.784, 6.479, 8.533], [7.687, 3.846, 7.681], [4.573, 2.698, 7.793], [5.577, 8.086, 12.235], [4.918, 7.138, 9.693], [0.469, 8.68, 7.288], [9.09, 5.178, 6.043], [5.857, 8.092, 10.635], [5.279, 3.87, 8.708], [5.81, 9.541, 13.0], [10.352, 9.984, 6.512], [3.082, 1.965, 11.096], [10.018, 9.662, 12.492], [9.738, 0.863, 8.642], [0.397, 6.775, 12.087], [5.798, 6.813, 6.926], [9.059, 5.315, 10.177], [4.536, 1.378, 8.749], [9.944, 0.983, 7.042], [3.575, 8.362, 7.374], [7.699, 2.892, 16.078], [6.461, 5.6, 6.096], [2.873, 10.401, 12.991], [6.073, 9.755, 6.767], [4.8, 1.599, 13.009], [9.519, 5.755, 8.661], [6.605, 8.215, 6.615], [3.15, 3.108, 7.133], [6.627, 10.364, 8.183], [1.504, 2.949, 9.061], [10.481, 7.232, 6.771], [4.578, 1.282, 23.04], [4.666, 7.38, 15.261], [1.076, 8.003, 24.43], [1.073, 9.257, 22.847], [5.025, 0.529, 15.828], [6.325, 5.418, 23.329], [2.714, 4.292, 18.912], [1.078, 6.531, 23.042], [6.324, 4.043, 24.8], [8.072, 9.259, 22.847], [9.825, 5.42, 23.33], [4.578, 2.751, 24.431], [6.796, 4.182, 13.722], [9.629, 6.98, 19.611], [2.488, 8.4, 20.581], [9.028, 2.425, 20.904], [8.075, 6.534, 23.04], [4.132, 0.732, 18.536], [3.243, 2.598, 20.806], [1.079, 4.005, 22.85], [5.98, 8.054, 18.076], [2.922, 10.312, 21.101], [7.761, 9.205, 18.16], [6.155, 2.608, 14.775], [0.917, 9.181, 17.181], [2.827, 1.604, 24.857], [2.825, 4.044, 24.808], [9.655, 8.299, 18.005], [4.42, 4.286, 20.569], [9.821, 1.605, 24.857], [2.827, 6.855, 24.858], [5.198, 5.266, 18.823], [0.839, 3.623, 16.252], [8.107, 4.206, 20.632], [7.853, 5.613, 19.063], [6.325, 9.295, 24.805], [8.076, 1.286, 23.031], [4.576, 6.533, 23.038], [8.876, 0.257, 18.915], [9.823, 0.169, 23.331], [6.6, 4.169, 17.638], [6.324, 6.852, 24.857], [9.825, 6.854, 24.856], [4.582, 9.258, 22.845], [4.573, 4.006, 22.849], [2.825, 0.169, 23.33], [9.771, 5.255, 21.006], [7.981, 3.059, 18.74], [1.075, 1.281, 23.047], [4.431, 1.025, 20.475], [4.577, 8.003, 24.429], [6.266, 0.285, 21.058], [2.826, 9.296, 24.799], [8.076, 2.753, 24.426], [7.634, 1.361, 19.955], [4.43, 3.82, 14.806], [8.076, 4.011, 22.844], [6.33, 1.602, 24.854], [8.075, 8.003, 24.431], [9.824, 4.046, 24.801], [6.328, 0.166, 23.329], [2.774, 5.229, 21.253], [0.601, 7.752, 20.57], [5.412, 5.639, 14.423], [6.139, 6.925, 19.738], [6.291, 5.306, 21.199], [1.076, 2.754, 24.434], [2.259, 8.616, 18.654], [2.826, 5.416, 23.334], [9.82, 9.296, 24.802], [4.257, 7.494, 20.195], [0.34, 3.316, 18.697], [7.75, 8.922, 16.068], [3.916, 7.348, 17.283], [8.926, 4.577, 13.166], [0.078, 0.407, 13.352], [6.305, 5.423, 16.2], [1.247, 3.58, 20.726], [5.872, 2.739, 20.244], [5.336, 2.677, 17.164], [8.528, 6.464, 14.632], [3.934, 9.388, 14.593], [0.386, 0.478, 16.914], [0.43, 5.75, 13.345], [1.414, 4.611, 17.715], [8.659, 9.136, 13.295], [2.59, 8.816, 16.147], [2.53, 5.574, 16.527], [0.453, 8.352, 12.537], [0.376, 5.958, 18.267], [9.612, 2.18, 17.219], [7.868, 8.092, 19.917], [8.813, 8.169, 14.86], [2.177, 4.39, 14.531], [10.455, 8.343, 15.442]]}, "structure_after_r2SCAN": {"cell_angstrom": [10.5, 10.5, 30.0], "elements": "O O O O O O O O O O Si O O Si O Si O Si Si Si O O Si O Si Si O O O O O O O O O Si Si Si Si O O O O Si Si Si Si O O O O O O Si O Si Si Si O Si Si O O O Si O O O O O O O O O Hf O O Hf O O O O Hf Hf O Hf Hf O O O O O O O Hf Hf Hf O O O Hf O O O O Hf O O O O O Hf Hf O O O O Hf O O O Hf Hf O O Hf Hf O O O Hf O Hf O O Hf Hf O Hf O Hf O O O O Y Y O O Y O O O Y O O W O O O O O Y O W Y O", "tags": "11111101011001100110110011000111111010000000110010101101010001010100000021221212222211112112111112211221111222121222221121212211222221111121221111111111111111111111111", "positions_angstrom": [[6.199, 7.072, 13.304], [3.759, 7.68, 12.362], [9.59, 9.973, 10.945], [1.464, 0.348, 9.75], [9.595, 4.054, 10.973], [1.592, 6.486, 11.203], [4.453, 9.65, 6.904], [9.841, 2.781, 13.714], [8.537, 1.467, 6.455], [9.334, 6.52, 11.2], [3.094, 6.278, 11.746], [7.376, 3.233, 5.142], [0.946, 4.693, 7.144], [2.97, 1.281, 12.57], [5.83, 0.304, 10.84], [6.876, 3.673, 9.066], [5.668, 2.308, 6.667], [5.799, 0.501, 12.45], [1.569, 1.884, 10.272], [7.638, 4.477, 6.183], [7.416, 4.849, 10.052], [6.993, 2.123, 9.523], [7.037, 1.801, 5.928], [3.736, 7.984, 8.963], [0.247, 1.711, 12.991], [10.447, 10.274, 9.616], [4.227, 7.091, 6.556], [0.634, 2.072, 6.736], [2.06, 8.692, 7.037], [6.911, 1.224, 13.327], [3.214, 5.271, 12.969], [4.074, 5.907, 10.512], [6.02, -0.022, 17.798], [0.383, 1.909, 11.39], [1.827, 2.076, 13.513], [10.15, 5.696, 7.168], [4.623, 0.56, 17.12], [1.544, 3.213, 7.473], [5.978, 0.838, 9.314], [6.539, 0.26, 5.55], [0.088, 8.867, 8.87], [5.784, 6.479, 8.533], [7.687, 3.846, 7.681], [4.573, 2.698, 7.793], [5.378, 8.028, 12.297], [4.852, 7.058, 9.684], [0.469, 8.68, 7.288], [9.09, 5.178, 6.043], [5.775, 7.9, 10.739], [5.279, 3.87, 8.708], [5.427, 9.5, 12.974], [10.352, 9.984, 6.512], [2.934, 2.041, 11.127], [9.752, 9.451, 12.462], [9.738, 0.863, 8.642], [0.231, 6.637, 12.09], [5.798, 6.813, 6.926], [9.033, 5.265, 10.132], [4.536, 1.378, 8.749], [9.944, 0.983, 7.042], [3.575, 8.362, 7.374], [7.325, 2.773, 15.882], [6.461, 5.6, 6.096], [2.607, 10.262, 12.692], [6.073, 9.755, 6.767], [4.543, 1.48, 13.0], [9.519, 5.755, 8.661], [6.605, 8.215, 6.615], [3.15, 3.108, 7.133], [6.627, 10.364, 8.183], [1.504, 2.949, 9.061], [10.481, 7.232, 6.771], [3.787, 0.753, 22.806], [3.975, 7.032, 15.171], [0.285, 7.474, 24.195], [0.282, 8.728, 22.612], [4.222, -0.195, 15.766], [5.533, 4.889, 23.095], [2.146, 3.682, 18.667], [0.287, 6.002, 22.807], [5.533, 3.515, 24.565], [7.281, 8.73, 22.612], [9.034, 4.891, 23.095], [3.786, 2.222, 24.197], [6.443, 4.11, 13.485], [8.921, 6.43, 19.376], [1.709, 7.93, 20.36], [8.369, 1.912, 20.695], [7.284, 6.005, 22.805], [3.555, 0.405, 18.343], [2.474, 2.084, 20.624], [0.287, 3.477, 22.615], [5.259, 7.577, 17.883], [2.166, 9.82, 20.866], [7.052, 8.638, 17.928], [5.846, 2.567, 14.561], [0.1, 8.765, 16.965], [2.036, 1.075, 24.623], [2.034, 3.516, 24.573], [8.908, 7.733, 17.724], [3.657, 3.763, 20.341], [9.03, 1.076, 24.622], [2.036, 6.326, 24.623], [4.517, 4.723, 18.573], [0.423, 3.226, 16.052], [7.358, 3.647, 20.444], [7.127, 5.026, 18.835], [5.534, 8.766, 24.57], [7.285, 0.758, 22.796], [3.784, 6.005, 22.804], [8.15, -0.503, 18.998], [9.032, -0.36, 23.096], [6.018, 3.759, 17.48], [5.533, 6.324, 24.622], [9.034, 6.326, 24.621], [3.79, 8.729, 22.61], [3.781, 3.477, 22.614], [2.034, -0.36, 23.095], [8.988, 4.755, 20.798], [7.28, 2.475, 18.543], [0.283, 0.753, 22.812], [3.705, 0.551, 20.3], [3.786, 7.474, 24.195], [5.51, -0.238, 20.847], [2.035, 8.767, 24.564], [7.284, 2.224, 24.191], [6.949, 0.784, 19.771], [4.078, 3.71, 14.699], [7.284, 3.482, 22.609], [5.539, 1.073, 24.62], [7.283, 7.474, 24.196], [9.033, 3.518, 24.566], [5.537, -0.363, 23.094], [1.985, 4.693, 21.009], [-0.158, 7.267, 20.329], [5.036, 5.507, 14.406], [5.384, 6.389, 19.496], [5.517, 4.815, 20.97], [0.284, 2.226, 24.199], [1.463, 8.276, 18.45], [2.035, 4.888, 23.1], [9.029, 8.767, 24.567], [3.432, 6.986, 19.799], [-0.346, 2.965, 18.482], [6.974, 8.372, 15.792], [3.122, 7.165, 17.215], [8.66, 4.352, 12.973], [-0.219, 0.197, 13.351], [5.941, 5.124, 16.082], [0.474, 2.989, 20.535], [5.142, 2.246, 20.089], [4.929, 2.139, 16.73], [8.272, 6.052, 14.439], [3.176, 8.998, 14.414], [-0.41, 0.076, 16.827], [0.252, 5.535, 13.272], [0.866, 4.188, 17.536], [8.283, 8.904, 12.971], [1.748, 8.409, 15.893], [1.981, 5.267, 16.454], [0.261, 8.188, 12.602], [-0.196, 5.531, 18.084], [9.024, 1.899, 16.978], [7.137, 7.471, 19.672], [8.036, 7.786, 14.491], [1.842, 4.232, 14.416], [9.594, 8.22, 15.178]]}, "run_times": ["melt and quench of 2 cells with the learned potential PET-MAD, 64 runs (167 atoms): 2,083 to 6,681 s each on 4 vCPUs (AMD EPYC, Intel Xeon).", "r²SCAN relaxation, 128 runs (167 atoms): 107 to 625 s each on 16 vCPUs (AMD EPYC, Intel Xeon).", "HSE06 single point, 4 runs (167 atoms): 434 to 575 s each on 16 vCPUs (AMD EPYC)."]}